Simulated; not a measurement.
{"formula": "ZrNi2Si2", "space_group": "P4/nmm", "property": "band gap", "method": {"name": "HSE06, without phonons or spin–orbit coupling", "program": "dft", "known_error": "In our tests HSE06 closed several narrow gaps, of up to 0.3 eV, and an optical one of 0.75 eV. A zero can also be false where the real crystal has a lower symmetry."}, "structure": {"origin_choice": 2, "cell": {"a": 3.823, "c": 9.241}, "sites": [["Zr", "2c", 0.25, 0.25, 0.252], ["Ni", "2a", 0.75, 0.25, 0], ["Ni", "2c", 0.25, 0.25, 0.6264], ["Si", "2b", 0.75, 0.25, 0.5], ["Si", "2c", 0.25, 0.25, 0.867]], "relaxed_in": "r²SCAN", "starting_structure": "a calculated one from the Alexandria database"}, "values": {"band_gap_eV": 0.0}, "ground_state": {"method": "r²SCAN", "program": "dft", "energy_above_hull_meV_per_atom": 11, "band_gap_eV": 0.0, "magnetic_order": "none"}, "notes_on_the_results": {"notes": ["The remaining notes are on the crystal's structure and ground state.", "The crystal lies 11 meV per atom above another structure of this formula, a measured one (COD 1530965) in space group I4/mmm."]}, "run_times": {"this_property": ["HSE06 single point with band energies (10 atoms, 147 k-points, bands at 10 k-points): 25 s on 16 vCPUs (AMD EPYC)."]}}